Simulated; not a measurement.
{"formula": "FeRh5Pt2", "space_group": "I4/mmm", "property": "electric field gradients and quadrupole couplings", "method": {"name": "r²SCAN", "program": "dft", "known_error": "These runs use the DFT code's usual PAW data, as the ground state did."}, "notes": ["The gradients are for atoms at rest. Vzz is the tensor's principal value of largest size. A site's number counts its element's sites in the structure's order.", "Spin–orbit coupling is left out, which can move the gradients at and beside Pt. In our tests it moved some heavy elements' by next to nothing, and Bi's in Bi₂Se₃ by over half.", "We haven't compared a gradient at Pt with measurement, so the known error doesn't cover it.", "The gradients are those of the magnetic state, whose order, uneven filling of the orbitals or slight distortion can give a site a gradient or an asymmetry that the structure's symmetry forbids. Where it makes a site's atoms differ, the largest is given.", "The remaining notes are on the crystal's structure and ground state.", "r²SCAN puts the magnetic metals Cr, Fe and Co too low in energy beside many of their compounds, so one that has been made can seem unstable, most of all where that element is among its competing phases.", "r²SCAN can give a metal moments that are too large, or that the real one lacks, and can choose the wrong order."], "caution": "Some of these results are doubtful; see the notes after them.", "values": {"sites": {"Fe": {"Vzz_1e21_V_per_m2": -0.97, "asymmetry": 0.0}, "Rh1": {"Vzz_1e21_V_per_m2": -0.87, "asymmetry": 0.0}, "Rh2": {"Vzz_1e21_V_per_m2": -0.57, "asymmetry": 0.34}, "Pt": {"Vzz_1e21_V_per_m2": 2.58, "asymmetry": 0.0, "Vzz_axis": "along c"}}}, "structure": {"cell": {"a": 3.82, "c": 15.352}, "sites": [["Fe", "2a", 0, 0, 0], ["Rh", "2b", 0, 0, 0.5], ["Rh", "8g", 0, 0.5, 0.1201], ["Pt", "4e", 0, 0, 0.2517]], "relaxed_in": "r²SCAN", "starting_structure": "a calculated one from the Alexandria database"}, "ground_state": {"method": "r²SCAN", "program": "dft", "energy_above_hull_meV_per_atom": 53, "magnetic_order": "antiferromagnetic"}, "notes_on_the_results": {"notes": ["At Pt, a coarser mesh of k-points changes the gradient by 6%.", "By Löwdin's projections in the DFT code, Pt's d orbitals hold 8.90 electrons, and dxy + dx²−y² − (dxz + dyz)/2 − dz² is −0.03, with z along the axis of Vzz. These counts move charge from anions to cations, so they compare only between sites with like neighbours, and to about 0.03 electron. A positive imbalance makes Vzz more positive, but uneven p orbitals, which aren't counted, often outweigh it.", "The gradient at Pt is what is left of large parts that cancel.", "At Fe, Rh1 and Rh2, a coarser mesh of k-points may change the gradient by up to a quarter, or by 0.04 × 10²¹ V/m² where it is small."]}, "run_times": {"this_property": ["r²SCAN single point with electric field gradients (16 atoms, 864 k-points, spin-polarised): 70 s on 16 vCPUs (Intel Xeon).", "r²SCAN single point with electric field gradients on a coarser k-mesh as a check (16 atoms, 392 k-points, spin-polarised): 71 s on 4 vCPUs (Intel Xeon).", "r²SCAN single point (16 atoms, 392 k-points, spin-polarised): 39 s on 16 vCPUs (AMD EPYC).", "Together these used 34 vCPU-minutes."]}}